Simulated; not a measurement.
{"formula": "KSc5S8", "space_group": "C2/m", "property": "electric field gradients and quadrupole couplings", "method": {"name": "r²SCAN", "program": "dft", "known_error": "In our tests on 74 crystals, 83 quadrupole couplings of various elements lay typically 10% from the measured ones, and within 25% four times in five, though small ones can be far off."}, "notes": ["The gradients are for atoms at rest. Vzz is the tensor's principal value of largest size. A coupling is the size of eQVzz/h, for the isotope's tabulated quadrupole moment Q (Stone, IAEA, INDC(NDS)-0833, 2021). A site's number counts its element's sites in the structure's order.", "The remaining notes are on the crystal's structure and ground state.", "The gap in r²SCAN is typically 20 to 30% too narrow, by our tests."], "caution": "Some of these results are doubtful; see the notes after them.", "structure": {"cell": {"a": 19.142, "b": 3.733, "c": 9.166, "beta": 104.95}, "sites": [["K", "2a", 0, 0, 0], ["Sc", "2d", 0, 0.5, 0.5], ["Sc", "4i", 0.1555, 0, 0.4562], ["Sc", "4i", 0.2042, 0, 0.8414], ["S", "4i", 0.0784, 0, 0.6481], ["S", "4i", 0.2674, 0, 0.3503], ["S", "4i", 0.3313, 0, 0.0094], ["S", "4i", 0.4188, 0, 0.6883]], "relaxed_in": "r²SCAN", "starting_structure": "a calculated one from the Alexandria database"}, "values": {"sites": {"K": {"Vzz_1e21_V_per_m2": -1.6, "asymmetry": 0.89, "isotope": "39K", "quadrupole_coupling_size_MHz": 2.33, "highest_NQR_line_MHz": 1.31}, "Sc1": {"Vzz_1e21_V_per_m2": -0.23, "asymmetry": 0.7, "Vzz_axis": "at 47° to its shortest bond (to S)", "isotope": "45Sc", "quadrupole_coupling_size_MHz": 1.2, "highest_NQR_line_MHz": 0.244}, "Sc2": {"Vzz_1e21_V_per_m2": -0.88, "asymmetry": 0.95, "Vzz_axis": "towards a neighbouring S", "isotope": "45Sc", "quadrupole_coupling_size_MHz": 4.69, "highest_NQR_line_MHz": 0.907}, "Sc3": {"Vzz_1e21_V_per_m2": -1.16, "asymmetry": 0.77, "Vzz_axis": "towards a neighbouring S", "isotope": "45Sc", "quadrupole_coupling_size_MHz": 6.16, "highest_NQR_line_MHz": 1.24}, "S1": {"Vzz_1e21_V_per_m2": -1.6, "asymmetry": 0.68, "isotope": "33S", "quadrupole_coupling_size_MHz": 2.68, "highest_NQR_line_MHz": 1.44}, "S2": {"Vzz_1e21_V_per_m2": -2.56, "asymmetry": 0.92, "isotope": "33S", "quadrupole_coupling_size_MHz": 4.3, "highest_NQR_line_MHz": 2.44}, "S3": {"Vzz_1e21_V_per_m2": 0.59, "asymmetry": 0.46, "isotope": "33S", "quadrupole_coupling_size_MHz": 0.998, "highest_NQR_line_MHz": 0.517}, "S4": {"Vzz_1e21_V_per_m2": 0.75, "asymmetry": 0.44, "isotope": "33S", "quadrupole_coupling_size_MHz": 1.25, "highest_NQR_line_MHz": 0.646}}}, "ground_state": {"method": "r²SCAN", "program": "dft", "energy_above_hull_meV_per_atom": 13, "magnetic_order": "none"}, "notes_on_the_results": {"notes": ["Where the asymmetry is near 1, Vzz's sign and axis say little."]}, "run_times": {"this_property": ["r²SCAN single point with electric field gradients (14 atoms, 144 k-points): 9 s on 16 vCPUs (Intel Xeon)."]}}